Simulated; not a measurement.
{"formula": "VPt", "space_group": "P4/mmm", "property": "magnetic moments under pressure", "method": {"name": "r²SCAN, from cells of slightly less and more volume with the shape and atoms relaxed, at 0 K", "program": "dft", "known_error": "In our tests of r²SCAN on three strongly magnetic metals, the net moment's fall with pressure was within 12% of the measured one in two of them, but three times too small in YFe₂, and in 29 crystals whose d ln m/d ln V was 1 or more, another meta-GGA found no magnetic order in half, and typically differed by a factor of two in the rest."}, "notes": ["r²SCAN can give V, Cr or Mn moments that are too large, or that the real metal lacks, and may then make it far too soft. In one test, on ten metals in which a third or more of the atoms were of those elements and had at least 1 μB, three bulk moduli were 24 to 43% below the measured ones, and the rest within 18%.", "The values leave out spin–orbit coupling.", "The remaining notes are on the crystal's structure and ground state.", "A real form can lie above another if it is made at high pressure or temperature. DFT can also misrank two forms, as r²SCAN puts rutile above anatase, and hcp Co above bcc.", "r²SCAN can give a metal moments that are too large, or that the real one lacks, and can choose the wrong order."], "caution": "The crystal's structure or ground state is in some doubt; see the notes after the results.", "values": {"log_moment_slope_with_log_volume": 4.72, "hydrostatic_bulk_modulus_GPa": 220}, "structure": {"cell": {"a": 2.706, "c": 3.878}, "sites": [["V", "1a", 0, 0, 0], ["Pt", "1d", 0.5, 0.5, 0.5]], "relaxed_in": "r²SCAN", "starting_structure": "a measured one from the Crystallography Open Database"}, "ground_state": {"method": "r²SCAN", "program": "dft", "energy_above_hull_meV_per_atom": 41, "magnetic_order": "antiferromagnetic"}, "notes_on_the_results": {"notes": ["With 2% less and more volume (steps of 0.02 in ln V), and the shape and atoms relaxed, in the same magnetic order, the pressure changes by +4.64 and −4.15 GPa, which is a bulk modulus of 220 GPa. Each 1% of volume changes a by 0.36% and c by 0.28%.", "The integral of the spin density's size, which is 0.62 μB per atom, changes by −9.55% when squeezed and by +9.31% when stretched, so d ln m/d ln V is 4.72.", "The remaining notes are on the crystal's structure and ground state.", "The crystal lies 41 meV per atom above another structure of this formula, one from the Materials Project in space group Pmma."]}, "run_times": {"this_property": ["r²SCAN relaxation in a fixed cell, 5 runs (4 atoms, 3,456 k-points, spin-polarised, 1 step): 11 to 30 s each on 16 vCPUs (AMD EPYC), summing to 74 s."]}}